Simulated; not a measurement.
{"formula": "Zn4B6O13", "space_group": "I-43m", "property": "point defect", "of": {"defect": "Ge on B's site"}, "method": {"name": "r²SCAN supercell at one k-point, searched from several starting structures in PBEsol, relaxed in VASP, given its energies by single points in our DFT code, corrected for its size, and set against HSE06's band edges", "program": "VASP 6.6.1 for the supercells' structures, with our DFT code for their energies, our DFT code for the band edges and the permittivity, and pydefect 0.10.1 for the correction", "known_error": "Twenty donors' levels were 0.15 eV from measured ones on average, but the seven deeper than 0.1 eV were 0.4 off and the worst 1.4; formation energies were 0.5 eV off for Schottky and Frenkel pairs, nearly all in halides, and a like calculation of neutral oxygen vacancies was 0.8 eV off. All those tests but the oxygen vacancies' had VASP's energies for the supercells, and not our DFT code's. The cells weren't relaxed again in our DFT code, which would usually change the energies only slightly."}, "notes": ["Charges from +1 to −1 were calculated, in a supercell of 92 atoms whose images lie 10.6 Å apart. There, at one mean-value k-point, away from Γ, VASP relaxed ten defect structures with PBEsol, and then, with r²SCAN, the best at each charge that the defect held. A relaxation stops, often at its first step in the second functional, once it is predicted to gain under 4 meV more in the first or 8 meV in the second, and that gain is counted. One that runs out of steps may have up to 50 meV left. The size correction (after Kumagai and Oba) uses a static permittivity of 7.3.", "The remaining notes are on the crystal's structure and ground state.", "The gap in r²SCAN is typically 20 to 30% too narrow, by our tests."], "caution": "Some of these results are doubtful; see the notes after them.", "structure": {"cell": {"a": 7.462}, "sites": [["Zn", "8c", 0.1527, 0.1527, 0.1527], ["B", "12d", 0.25, 0.5, 0], ["O", "2a", 0, 0, 0], ["O", "24g", 0.14, 0.14, 0.4151]], "relaxed_in": "r²SCAN", "starting_structure": "a measured one from the Crystallography Open Database"}, "values": {"host_band_gap_eV": 5.48, "stable_charges": null, "transition_levels": [{"charges": "+1/0", "above_valence_band_eV": null, "below_conduction_band_eV": null}, {"charges": "0/-1", "above_valence_band_eV": null, "below_conduction_band_eV": null}], "formation_energy_with_fermi_level_at_valence_band_top_eV": {"+1": -1.9, "0": null, "-1": 8.09}, "formation_energy_with_fermi_level_in_mid_gap_eV": 0.84, "growth_for_these_energies": {"favours_the_defect": "most", "chemical_potentials_from_elements_at_0_K_eV": {"Ge": 0.0, "B": -2.48}, "in_equilibrium_with": ["elemental Ge", "solid GeO₂ from the Materials Project", "solid Zn₂GeO₄ from Alexandria"]}, "unpaired_electrons": {"+1": 0, "0": 1, "-1": 0}}, "ground_state": {"method": "r²SCAN", "program": "our DFT code", "energy_above_hull_meV_per_atom": 0, "magnetic_order": "none"}, "notes_on_the_results": {"notes": ["Aligned by the mean electrostatic potential, HSE06's valence-band top lies 0.92 eV below r²SCAN's, and its conduction-band bottom 0.46 eV above r²SCAN's, whose gap is 4.10 eV with the supercell's settings. Unless it is said below, a deep level stays put while those edges move, so its depth changes by that edge's shift.", "The formation energies and levels are from single points in our DFT code with r²SCAN, at the same k-point, on the structures that VASP relaxed: the perfect cell's and the defect's at charges of +1, 0 and −1, and also as the trapped electron distorts it. The elements' energies are our DFT code's too, as the chemical potentials are. The structures, the spins, the orbitals that decide which states count and the relaxation that follows a capture are VASP's. So are r²SCAN's own gap and band edges above.", "At a charge of +1, it has 4 O at 1.74 Å, where B had 4 O at 1.47 Å. At a charge of −1, it has 4 O at 1.83 to 1.98 Å, where B had 4 O at 1.47 Å, and lies 0.6 Å off the site, and one O atom has moved 0.9 Å away from the defect's site. At a charge of 0 the defect has the localised electron. 33% of its orbital is on one Ge, with 43% in all on three O nearby. The Ge's 4 bonds to O, of 1.74 Å, lengthen by between 0.06 and 0.11 Å. The Ge moves 0.40 Å relative to those neighbours.", "The following capture's numbers are only for information, and aren't settled, since the energy of one of its two charges isn't. At a charge of 0 the defect can capture a hole from the valence-band top, which frees 4.91 eV. The atoms then move, by 4.8 amu^½ Å in mass-weighted distance, and give 2.34 eV to phonons, so the emission peaks at 2.57 eV. Of that relaxation, 0.37 eV is the correction for the cell's size, mostly for the ions' polarisation beyond it. The motion and its forces are only those within the cell. By the forces that set off that motion, the phonons' mean energy is 58 meV, and so the Huang–Rhys factor is 40. That makes the band 0.87 eV wide at half its height in the cold, and 0.97 eV at 300 K. The two states' parabolas cross 0.70 eV up, which is the classical barrier to capture without light. Any error in HSE06's gap passes into these energies.", "At a charge of 0 the electron is loosely trapped. In our tests such ones came out up to 1.1 eV deeper than in HSE06, so that charge's energy and levels aren't settled.", "These numbers aren't settled, and are only for information. The charges that came out stable are +1, 0 and −1. With the Fermi level at the valence-band top, the formation energy came out at 3.01 eV at a charge of 0. A localised carrier's energy is from an orbital of the distorted cell without it, and moves with its band edge from r²SCAN to HSE06. Counted from the valence-band top, the runs put the level (+1/0) at 4.91 eV and the level (0/−1) at 5.07 eV.", "O₂ is taken as no richer than at 1000 K and 1 bar, and all else is at 0 K. With the Fermi level less than 1.90 eV above the valence-band top its energy is below zero, so it would form until it had pushed the Fermi level back. The supercell's shape and volume were held, and the strain around this Ge reaches its images, so the formation energies may be too high or too low.", "Only the nearest neighbours are listed, so longer bonds may be left out. HSE06 often makes so wide a gap too narrow, by a few tenths of an eV or, in the widest, by over 2 eV, so levels may lie further from one edge or both than is given, and one just inside the true gap may be missed. The edges' error also passes into the formation energies of charged states, and of those with a shallow or localised carrier."]}, "run_times": {"this_property": ["Our DFT code, r²SCAN single point (23 atoms, 4×4×4 k-mesh): 10 s on 4 vCPUs (AMD EPYC).", "Our DFT code, HSE06 single point with band energies (23 atoms, 3×3×3 k-mesh, bands at 1 k-point): 18 s on 16 vCPUs (AMD EPYC).", "Our DFT code, r²SCAN single point with band energies (23 atoms, 5×5×5 k-mesh, bands at 4 k-points): 12 s on 4 vCPUs (AMD EPYC).", "Our DFT code, r²SCAN DFPT Γ-point phonons, permittivity and Born charges with their ground state (23 atoms, 4×4×4 k-mesh, further k-points of its own for the field's response): 81 s on 4 vCPUs (AMD EPYC 9R45).", "pydefect, finite-size charge corrections, 16 runs: 1 to 4 s each on 4 vCPUs (AMD EPYC), summing to 35 s.", "Our DFT code, r²SCAN single point, 5 runs (92 atoms, 1 k-point): from 22 s to 87 s (spin-polarised) on 4 vCPUs (Intel Xeon), summing to 4.5 min.", "Our DFT code, r²SCAN single point with band energies (23 atoms, 5×5×5 k-mesh, bands at 14 k-points): 23 s on 4 vCPUs (Intel Xeon).", "Its runs, timed or not, include those on the perfect crystal, and any on an element, but not those behind its hull of competing phases."]}}